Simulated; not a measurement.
{"formula": "C2H6N3O4PS", "space_group": "Cc", "property": "band gap", "method": {"name": "HSE06, without phonons or spin–orbit coupling, but for the values that name the coupling", "program": "dft", "known_error": "In our tests on crystals of molecules or rare-gas atoms, HSE06's gap was 2 to 4.6 eV narrower than our G₀W₀'s and 3.8 narrower than one measured band gap, though 0.3 above one edge of absorption."}, "notes": ["HSE06's band edges were sought on its k-mesh, at points where the ground state's bands lie at or near their edges, and where its own levels pointed to a narrower gap. So a place that symmetry doesn't fix is usually taken from those bands, and is only rough.", "Coordinates of k are in the reciprocal axes of the conventional cell."], "structure": {"cell": {"a": 4.378, "b": 21.835, "c": 7.446, "beta": 95.41}, "sites": [["C", "4a", 0, 0.1304, 0], ["C", "4a", 0.0764, 0.2389, 0.0484], ["H", "4a", 0.0105, 0.1014, 0.5432], ["H", "4a", 0.0513, 0.0604, 0.8309], ["H", "4a", 0.1274, 0.2874, 0.0408], ["H", "4a", 0.3132, 0.3703, 0.7559], ["H", "4a", 0.3559, 0.4587, 0.5196], ["H", "4a", 0.4189, 0.0216, 0.2331], ["P", "4a", 0.4742, 0.0638, 0.5011], ["O", "4a", 0.1209, 0.4892, 0.1083], ["O", "4a", 0.2078, 0.3875, 0.9592], ["O", "4a", 0.225, 0.093, 0.6121], ["O", "4a", 0.2876, 0.0429, 0.3212], ["N", "4a", 0.4023, 0.3463, 0.6512], ["N", "4a", 0.4448, 0.2853, 0.6788], ["N", "4a", 0.4739, 0.4269, 0.4496], ["S", "4a", 0.163, 0.1884, 0.8803]], "relaxed_in": "r²SCAN+rVV10", "starting_structure": "a measured one from the Crystallography Open Database"}, "values": {"band_gap_eV": 4.92, "gap_type": "indirect, but nearly direct", "valence_top_at": "near k = (0.1, 1, 0.35)", "conduction_bottom_at": "zone-boundary point k = (0, 1, 0)", "least_direct_gap_eV": 4.94, "least_direct_gap_at": "zone-boundary point k = (0, 1, 0)", "band_gap_with_spin_orbit_eV": 4.92}, "ground_state": {"method": "r²SCAN+rVV10", "program": "dft", "energy_above_hull_meV_per_atom": 142, "band_gap_eV": 3.96, "magnetic_order": "none"}, "notes_on_the_results": {"notes": ["Spin–orbit coupling doesn't change the gap in r²SCAN on this structure, and so is taken not to change HSE06's."]}, "run_times": {"this_property": ["HSE06 single point with band energies (34 atoms, 36 k-points, bands at 4 k-points): 29 s on 16 vCPUs (AMD EPYC).", "r²SCAN single point (34 atoms, 36 k-points): 33 s on 4 vCPUs (Intel Xeon).", "r²SCAN single point (34 atoms, 135 k-points): 15 s on 16 vCPUs (AMD EPYC).", "r²SCAN single point with band energies, 2 runs (34 atoms, 36 k-points): 12 s (bands at 23 k-points) and 21 s (bands at 79 k-points) on 16 vCPUs.", "r²SCAN+SOC single point with band energies (34 atoms, 36 k-points, with a search for the band edges over many further k-points): 47 s on 16 vCPUs (AMD EPYC).", "Together these used 35 vCPU-minutes.", "Of these, the runs added for a study of the band edges with spin–orbit coupling (methods run: r²SCAN, r²SCAN+SOC) used 28 vCPU-minutes.", "A calculation may also rest on runs that weren't added for it."]}}